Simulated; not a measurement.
{"formula": "Ca2ZnSbP", "space_group": "P2_1/m", "property": "relaxed structure and formation energy", "method": {"name": "r²SCAN+rVV10", "program": "dft", "known_error": "On compounds with a large volume per atom in our tests, it missed measured formation enthalpies by 0.06 eV per atom and volumes by 1.7% on average. Its competing phases and elements may have used any of our builds. Put on one zero, their energies agreed within 0.13 meV per atom in nine of ten, but about one magnetic run in fifty ended in another state."}, "notes": ["A learned potential took the relaxation's first steps, and DFT finished it. No distortion of lower symmetry was looked for, except any that an order of spins or orbitals brings, so the crystal may be unstable against one.", "The values with spin–orbit coupling rest on a further run, with no atom moved. All the others leave it out.", "The hull is built from a list of measured and predicted phases of these elements, in the same method. Most of those were relaxed by a learned potential and then loosely by DFT, which in a few left the potential's cell as it was.", "A label such as Ca1 counts that element's sites, in the structure's order.", "Our list of phases has no other structure of this formula, so none was compared.", "Without spin–orbit coupling, a narrow gap in r²SCAN+rVV10 of a compound of Sb, Te, Hg or Tl can be too wide as well as too narrow."], "caution": "Some of these results are doubtful; see the notes after them.", "structure": {"cell": {"a": 7.346, "b": 4.26, "c": 8.745, "beta": 106.33}, "sites": [["Ca", "2e", 0.1788, 0.25, 0.3925], ["Ca", "2e", 0.2184, 0.25, 0.9718], ["Zn", "2e", 0.5114, 0.25, 0.734], ["Sb", "2e", 0.7028, 0.25, 0.3032], ["P", "2e", 0.8297, 0.25, 0.8224]], "relaxed_in": "r²SCAN+rVV10", "before_relaxation": {"source": "a calculated one from the Alexandria database", "space_group": "P2_1/m", "cell": {"a": 7.447, "b": 4.289, "c": 8.826, "beta": 106.38}, "sites": [["Ca", "2e", 0.1782, 0.25, 0.3912], ["Ca", "2e", 0.2151, 0.25, 0.9716], ["Zn", "2e", 0.5106, 0.25, 0.7344], ["Sb", "2e", 0.7062, 0.25, 0.3039], ["P", "2e", 0.8292, 0.25, 0.8225]]}}, "values": {"formation_energy_eV_per_atom": -1.014, "energy_above_hull_meV_per_atom": 44, "cohesive_energy_eV_per_atom": 3.5, "band_gap_eV": 0.6, "gap_is_direct": false, "least_direct_gap_eV": 0.99, "density_g_per_cm3": 3.77, "volume_Å3_per_atom": 26.26, "magnetic_order": "none", "formation_energy_with_spin_orbit_eV_per_atom": -1.013, "band_gap_with_spin_orbit_eV": 0.58, "least_direct_gap_with_spin_orbit_eV": 0.97, "dimensions_of_bonding": 3, "is_polar": false, "nearest_neighbours_Å": {"Zn–P": 2.25, "Zn–Sb": 2.61, "Ca–P": 2.79}, "neighbours": {"Ca1": "2 P at 2.83 Å (98° apart), 1 Zn at 3.28 Å and 3 Sb (2 at 3.33 and 1 at 3.36 Å)", "Ca2": "3 P (1 at 2.79 and 2 at 2.87 Å), 2 Sb at 3.38 Å and 1 Zn at 3.39 Å [1 more Sb at 3.91 Å]", "Zn": "1 P at 2.25 Å and 2 Sb at 2.61 Å", "Sb": "2 Zn at 2.61 Å (109° apart) and 5 Ca (2 at 3.33, 1 at 3.36 and 2 at 3.38 Å) [1 more Ca at 3.91 Å]", "P": "1 Zn at 2.25 Å and 5 Ca (1 at 2.79, 2 at 2.83 and 2 at 2.87 Å) [PZnCa₅ octahedron, angles 83 to 98°]"}, "shortest_distances_of_other_pairs_Å": {"Ca–Ca": 3.77}, "lowest_mixture_of_other_formulas": [{"formula": "Ca2ZnP2", "space_group": "Cmc2_1", "share_of_atoms": 0.5, "formation_energy_eV_per_atom": -1.161, "structure_is_by_analogy": true}, {"formula": "Ca2ZnSb2", "space_group": "Pnma", "share_of_atoms": 0.5, "formation_energy_eV_per_atom": -0.956, "structure_is_by_analogy": true}], "energy_above_that_mixture_meV_per_atom": 44}, "notes_on_the_results": {"notes": ["With a gap as narrow as this crystal's, r²SCAN+rVV10 can put the wrong valley lowest, as it does in Ge.", "Through its 2 P, Ca1 shares an edge with 1 Ca, and corners with 6 Ca (Ca–P–Ca 98 to 172°). Through its 3 P, Ca2 shares edges with 3 Ca, and corners with 6 Ca (Ca–P–Ca 96 to 172°). That count leaves out Zn and Sb.", "The formation energy is relative to fcc Ca, hcp Zn, rhombohedral Sb and black P (measured enthalpies usually start from red P or else from white P, which lies higher).", "No moments survive from a start with parallel spins.", "The band gap is indirect, from Γ to a point near k = (0.29, 0.5, −0.13). The least direct gap lies at Γ. Here k is in the reciprocal axes of the conventional cell."]}, "run_times": {"relaxation_and_ground_state": ["The learned potential PET-MAD, first guess at the structure, which DFT may not use (10 atoms): 18 s on 4 vCPUs (AMD EPYC).", "r²SCAN+rVV10 single point, 2 runs (10 atoms): 8 s (50 k-points) and 16 s (36 k-points, spin-polarised) on 4 vCPUs (AMD EPYC).", "r²SCAN+rVV10 single point, 2 runs (10 atoms): 7 s (150 k-points) and 10 s (192 k-points) on 16 vCPUs (AMD EPYC).", "r²SCAN+rVV10 relaxation (10 atoms, 72 k-points, 6 steps): 11 s on 16 vCPUs (AMD EPYC).", "r²SCAN+rVV10 single point with band energies (10 atoms, 96 k-points, bands at 161 k-points): 13 s on 16 vCPUs (AMD EPYC).", "r²SCAN+rVV10 single point with band energies, 4 runs (10 atoms, 96 k-points): from 12 s to 13 s (both of those: bands at 15 k-points) on 4 vCPUs (AMD EPYC), summing to 51 s.", "r²SCAN+rVV10+SOC single point with band energies (10 atoms, 50 k-points, bands at 15 k-points): 14 s on 16 vCPUs (AMD EPYC).", "Together these used 21 vCPU-minutes."]}}